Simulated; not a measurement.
{"formula": "Zn2P2O7", "space_group": "C2/m", "property": "point defect", "of": {"defect": "Cu on Zn's site"}, "method": {"name": "r²SCAN supercell at one k-point, searched from several starting structures in PBEsol, relaxed in VASP, given its energies by single points in our DFT code, corrected for its size, and set against HSE06's band edges", "program": "VASP 6.6.1 for the supercells' structures, with our DFT code for their energies, our DFT code for the band edges and the permittivity, and pydefect 0.10.1 for the correction", "known_error": "Twenty-four acceptors' levels were 0.26 eV from measured ones on average, and mostly too deep; formation energies were 0.5 eV off for Schottky and Frenkel pairs, nearly all in halides, and a like calculation of neutral oxygen vacancies was 0.8 eV off. All those tests but the oxygen vacancies' had VASP's energies for the supercells, and not our DFT code's. The cells weren't relaxed again in our DFT code, which would usually change the energies only slightly. A capture's relaxation and emission peak are more sensitive to that."}, "notes": ["Charges from +1 to −3 were calculated, in a supercell of 88 atoms whose images lie 9.7 Å apart. There, at one k-point, VASP relaxed 14 defect structures with PBEsol, and then, with r²SCAN, the best at each charge that the defect held. A relaxation stops, often at its first step in the second functional, once it is predicted to gain under 4 meV more in the first or 8 meV in the second, and that gain is counted. One that runs out of steps may have up to 50 meV left. The size correction (after Kumagai and Oba) uses a static permittivity of 8 to 27 by axis.", "Where Cu has a partly filled d or f shell, its levels are less sure, since r²SCAN misplaces such a shell.", "The remaining notes are on the crystal's structure and ground state.", "A real form can lie above another if it is made at high pressure or temperature. DFT can also misrank two forms, as r²SCAN puts rutile above anatase, and hcp Co above bcc.", "The gap in r²SCAN is typically 20 to 30% too narrow, by our tests."], "caution": "Some of these results are doubtful; see the notes after them.", "structure": {"cell": {"a": 6.563, "b": 8.263, "c": 4.513, "beta": 104.86}, "sites": [["Zn", "4g", 0, 0.3094, 0], ["P", "4i", 0.2157, 0, 0.4071], ["O", "2c", 0, 0, 0.5], ["O", "4i", 0.382, 0, 0.7136], ["O", "8j", 0.2224, 0.153, 0.222]], "relaxed_in": "r²SCAN", "starting_structure": "a calculated one from the Materials Project"}, "values": {"host_band_gap_eV": 5.93, "stable_charges": [1, 0, -1], "transition_levels": [{"charges": "+1/0", "above_valence_band_eV": 0.81, "below_conduction_band_eV": 5.12}, {"charges": "0/-1", "above_valence_band_eV": 3.85, "below_conduction_band_eV": 2.08}], "formation_energy_with_fermi_level_at_valence_band_top_eV": {"+1": -0.76, "0": 0.05, "-1": 3.91}, "formation_energy_with_fermi_level_in_mid_gap_eV": 0.05, "growth_for_these_energies": {"favours_the_defect": "most", "chemical_potentials_from_elements_at_0_K_eV": {"Cu": 0.0, "Zn": -1.95}, "in_equilibrium_with": ["solid CuZnP₂O₇ from the Materials Project"]}, "unpaired_electrons": {"+1": 0, "0": 1, "-1": 0}, "capture_of_a_carrier": {"charge_before": -1, "captures": "hole", "zero_phonon_line_eV": 3.86, "relaxation_energy_eV": 1.27, "mean_phonon_energy_meV": 72, "huang_rhys_factor": null, "classical_barrier_to_nonradiative_capture_eV": 1.31, "emission_peak_if_radiative_eV": 2.58, "emission_width_at_300_K_eV": 0.76}}, "ground_state": {"method": "r²SCAN", "program": "our DFT code", "energy_above_hull_meV_per_atom": 10, "magnetic_order": "none"}, "notes_on_the_results": {"notes": ["Aligned by the mean electrostatic potential, HSE06's valence-band top lies 0.95 eV below r²SCAN's, and its conduction-band bottom 0.44 eV above r²SCAN's, whose gap is 4.54 eV with the supercell's settings. Unless it is said below, a deep level stays put while those edges move, so its depth changes by that edge's shift.", "The formation energies and levels are from single points in our DFT code with r²SCAN, at the same k-point, on the structures that VASP relaxed: the perfect cell's and the defect's at charges of +1, 0 and −1. The elements' energies are our DFT code's too, as the chemical potentials are. The structures, the spins, the orbitals that decide which states count and the relaxation that follows a capture are VASP's. So are r²SCAN's own gap and band edges above, and the energy by which the perfect crystal traps a carrier, which therefore compares only roughly with the energies here.", "At a charge of −1, it has 4 O at 2.05 to 2.18 Å, where Zn had 6 O at 2.01 to 2.31 Å. At a charge of 0, with one unpaired electron and 74% of the atoms' spin on one Cu, it has 4 O at 1.94 to 1.99 Å, where Zn had 6 O at 2.01 to 2.31 Å. At a charge of +1, it has 4 O at 1.86 to 1.93 Å, where Zn had 6 O at 2.01 to 2.31 Å.", "At a charge of −1 the defect can capture a hole from the valence-band top, which frees 3.86 eV. The atoms then move, by 4.5 amu^½ Å in mass-weighted distance, and give 1.27 eV to phonons, so the emission peaks at 2.58 eV. Of that relaxation, 0.49 eV is the correction for the cell's size, mostly for the ions' polarisation beyond it. The motion and its forces are only those within the cell. By the forces that set off that motion, the phonons' mean energy is 72 meV, and so the Huang–Rhys factor is 18. That makes the band 0.71 eV wide at half its height in the cold, and 0.76 eV at 300 K. The two states' parabolas cross 1.3 eV up, which is the classical barrier to capture without light. Any error in HSE06's gap passes into these energies. Stiff modes rule the phonons' mean energy, and far softer ones the atoms' motion, so that Huang–Rhys factor can't be trusted. The hole is taken from its band's edge, though by this method it first traps itself in this crystal, by 0.65 eV, which would lower the zero-phonon line by as much. In our tests in GaN, this method's emission peaks were 0.15 to 0.9 eV too low.", "O₂ is taken as no richer than at 1000 K and 1 bar, and all else is at 0 K. With the Fermi level less than 0.76 eV above the valence-band top, or less than 2.02 eV below the conduction-band bottom, its energy is below zero, so it would form until it had pushed the Fermi level back.", "The level (+1/0) lies inside r²SCAN's own valence band, and would leave the gap if it moved with that edge to HSE06's. By this method, the last hole at a charge of +1 is bound hardly more deeply, if at all, than one that traps itself in the perfect crystal, which gains 0.65 eV with its self-interaction avoided. So it may belong or pass to the host, and that charge may not be stable. Only the nearest neighbours are listed, so longer bonds may be left out. HSE06 often makes so wide a gap too narrow, by a few tenths of an eV or, in the widest, by over 2 eV, so levels may lie further from one edge or both than is given, and one just inside the true gap may be missed. The edges' error also passes into the formation energies of charged states, and of those with a shallow or localised carrier.", "The remaining notes are on the crystal's structure and ground state.", "The crystal lies 10 meV per atom above another structure of this formula, one from the Materials Project in space group Pbcm."]}, "run_times": {"this_property": ["Our DFT code, r²SCAN single point, 5 runs: from 6 s (11 atoms, 80 k-points) to 3.1 min (88 atoms, 1 k-point, spin-polarised) on 4 vCPUs (Intel Xeon), summing to 7.2 min.", "Our DFT code, HSE06 single point with band energies (11 atoms, 48 k-points, bands at 1 k-point): 12 s on 16 vCPUs (Intel Xeon).", "Our DFT code, r²SCAN single point with band energies (11 atoms, 192 k-points, bands at 4 k-points): 8 s on 4 vCPUs (Intel Xeon).", "Our DFT code, r²SCAN DFPT Γ-point phonons, permittivity and Born charges with their ground state (11 atoms, 80 k-points): 1.7 min on 16 vCPUs (Intel Xeon).", "pydefect, finite-size charge corrections, 14 runs: 2 to 4 s each on 4 vCPUs (Intel Xeon), summing to 34 s.", "Its runs, timed or not, include those on the perfect crystal, and any on an element, but not those behind its hull of competing phases."]}}